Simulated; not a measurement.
{"formula": "NaPbScF6", "space_group": "P-31c", "property": "orbital make-up of the electronic states", "method": {"name": "r²SCAN, with Löwdin's projections of the states", "program": "our DFT code", "known_error": "In our tests on 61 crystals, our DFT code and VASP agreed within 0.05 eV on a centre and 1 point on a share nine times in ten, but another choice of orbitals often changes a share by 10 to 60% of itself, and typically moves a centre by 0.1 eV, or by 0.3 for an early metal's d and 0.7 for a metal's p."}, "notes": ["Our DFT code projects the states on free atoms' orbitals, made orthogonal by Löwdin's method, and our own script averages over energy, so counts and shares are approximate.", "A shell's centre is the mean energy of the middle 80% of its filled states, over all its element's atoms, and its marks are the means around their 10% and 90% points. Its count includes its share of the bonds, so a formally empty shell has one too.", "What a shell has below the lowest energy that is counted, as in the 2s bands of N, O and F, is left out, so its count can be short.", "Energies are from the valence-band top, and states are counted down to −12 eV, or −17 for Pb 6s. A shell may have gaps between its marks, so its centre is a mean and needn't be a level. Weight in a distant band can pull a mark far out, and the centre too.", "The shares of the highest filled and the lowest empty state are means over any states that are degenerate with them. Those within 0.3 eV can differ, since a flatter band nearby can outweigh that state.", "The rest of the states lies in shells that aren't named, such as most elements' outer s, or in no orbital, as between the atoms. Most metals' empty p shells aren't projected on, so their neighbours' counts and shares take in part of that weight.", "The d shell of Sc is wide enough to take in part of the neighbours' states, so its weight in the filled states can be too high.", "These states are calculated without spin–orbit coupling, which would split Pb 6p.", "The remaining notes are on the crystal's structure and ground state.", "The gap of a halide in r²SCAN is typically 25 to 35% too narrow, by our tests.", "With spin–orbit coupling a gap in r²SCAN is usually too narrow, so it needn't be nearer the real one than the gap without."], "structure": {"cell": {"a": 5.669, "c": 10.182}, "sites": [["Na", "2c", "1/3", "2/3", 0.25], ["Pb", "2b", 0, 0, 0], ["Sc", "2d", "2/3", "1/3", 0.25], ["F", "12i", 0.0333, 0.3732, 0.64]], "relaxed_in": "r²SCAN", "starting_structure": "a calculated one from the Alexandria database"}, "values": {"filled_shells": {"Pb 6s": {"electrons_per_atom": 1.9, "centre_eV": -4.14, "lower_mark_eV": -6.1, "upper_mark_eV": -0.3}, "Pb 6p": {"electrons_per_atom": 0.6, "centre_eV": -3.3, "lower_mark_eV": -3.7, "upper_mark_eV": -2.4}, "Sc 3d": {"electrons_per_atom": 1.0, "centre_eV": -3.15, "lower_mark_eV": -3.7, "upper_mark_eV": -2.2}, "F 2p": {"electrons_per_atom": 5.6, "centre_eV": -2.5, "lower_mark_eV": -3.5, "upper_mark_eV": -1.6}}, "shares_within_0.3_eV_of_the_valence_band_top_percent": {"F 2p": 63, "Pb 6s": 33, "Sc 3d": 2, "the rest": 2}, "shares_within_0.3_eV_of_the_conduction_band_bottom_percent": {"Pb 6p": 59, "Sc 3d": 20, "F 2p": 5, "the rest": 16}, "shares_of_the_highest_filled_state_percent": {"F 2p": 67, "Pb 6s": 32, "the rest": 1}, "shares_of_the_lowest_empty_state_percent": {"Pb 6p": 66, "F 2p": 5, "Sc 3d": 4, "the rest": 25}}, "ground_state": {"method": "r²SCAN", "program": "our DFT code", "energy_above_hull_meV_per_atom": 24, "magnetic_order": "none"}, "run_times": {"this_property": ["Our DFT code, r²SCAN single point with density of states (18 atoms, 75 k-points, 726-point k-mesh for the density of states): 8 s on 16 vCPUs (AMD EPYC)."]}}